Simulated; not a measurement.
{"formula": "Mg3Au2Sn", "space_group": "P4/mmm", "property": "Mössbauer parameters", "of": {"nucleus": "119Sn"}, "method": {"name": "r²SCAN", "program": "dft", "known_error": "In our tests its isomer shifts missed 27 measured ones by 0.12 mm/s on average, and its splittings were typically a quarter off, and too large for tin(II)."}, "notes": ["The parameters are for atoms at rest. Velocities are for the γ ray of 23.87 keV. The splitting has the sign of eQVzz, for the excited level's tabulated quadrupole moment Q of −132 mb (Stone, IAEA, INDC(NDS)-0833, 2021).", "The isomer shift is against CaSnO₃ or SnO₂, from the density at the nucleus by a straight line that is fitted to the measured shifts of 27 sites. How well it ranks similar crystals hasn't been tested.", "Spin–orbit coupling is left out, which can move the gradients at and beside Au and Sn. In our tests it moved some heavy elements' by next to nothing, and Bi's in Bi₂Se₃ by over half."], "structure": {"cell": {"a": 3.258, "c": 11.04}, "sites": [["Mg", "1a", 0, 0, 0], ["Mg", "2g", 0, 0, 0.2961], ["Au", "2h", 0.5, 0.5, 0.1483], ["Sn", "1d", 0.5, 0.5, 0.5]], "relaxed_in": "r²SCAN", "starting_structure": "a calculated one, made by putting other elements into a structure from the Materials Project or the Crystallography Open Database and relaxing it with the learned potential PET-OMat"}, "values": {"sites": {"Sn": {"isomer_shift_mm_per_s": 2.48, "quadrupole_splitting_mm_per_s": 0.56, "Vzz_1e21_V_per_m2": -6.72, "asymmetry": 0, "Vzz_axis": "along c"}}}, "ground_state": {"method": "r²SCAN", "program": "dft", "energy_above_hull_meV_per_atom": 56, "magnetic_order": "none"}, "notes_on_the_results": {"notes": ["By Löwdin's projections, Sn's valence shell holds 1.74 s and 3.33 p electrons, of which the p orbital along the axis of Vzz holds 1.34 electrons, and the two across it 0.99 each on average. These counts move charge from anions to cations, so they compare only between sites with like neighbours, and to about 0.03 electron. In our tests such counts followed large changes of a gradient, but not always those of about 10%. In a few test crystals an s electron was worth about +3.6 mm/s of shift, and a p electron −0.4."]}, "run_times": {"this_property": ["r²SCAN single point with electric field gradients (6 atoms, 3,240 k-points): 10 s on 16 vCPUs (AMD EPYC).", "r²SCAN single point with electric field gradients (6 atoms, 1,568 k-points): 16 s on 4 vCPUs (AMD EPYC).", "r²SCAN single point (6 atoms, 726 k-points): 12 s on 4 vCPUs (AMD EPYC).", "Together these used 4.5 vCPU-minutes."]}}